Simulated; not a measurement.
{"formula": "NbNi4Pd", "space_group": "F-43m", "property": "optical response and colour of a metal", "method": {"name": "r²SCAN", "program": "dft", "known_error": "In our tests on 21 metals, its reflectance near 633 nm missed the measured one by 4 percentage points in the median, but by 19 to 28 in copper, TiN and AuAl₂, and in an earlier test by 38 in VN."}, "notes": ["The spectrum is that of independent particles, without local fields or spin–orbit coupling. The free electrons' damping isn't calculated, but taken as 0.1 eV. The transitions between bands are smeared by 0.1 eV, and their lifetimes, which would smooth peaks and dips, are left out.", "A reflectance is a flat surface's at normal incidence, and the colour is that of its mirror reflection in daylight. They and ε are means over polarisations. The film is free-standing and has that mean ε, and the sunlight is AM1.5G. The sphere is far smaller than the wavelength, and a value for a range is a mean over photon energy. The dip is the lowest clear local minimum from 390 to 750 nm, and its place is only rough.", "These are the figures of the magnetic order that is given, and can change much with that order. The plasma energy and colour can be far off if the moments are false.", "The lowest plasmon is taken as the first energy at which ε₁ rises through zero with an ε₂ under 2, or under 5 if that zero is sharp. The strongest peak of energy loss can lie far higher. Over 8 eV ε₁ often grazes zero, so the plasmon can be many eV wide, and another zero could have counted. Its energy hasn't been tested against measurement."], "caution": "The crystal's structure or ground state is in some doubt; see the notes after the results.", "values": {"unscreened_plasma_energy_of_free_electrons_eV": 3.22, "lowest_plasmon_eV": 9.39, "interband_onset_eV": null, "reflectance_percent": {"450 nm": 64, "550 nm": 60, "633 nm": 64, "650 nm": 65}, "permittivity_at_633_nm": {"ε1": -7.2, "ε2": 29}, "dip_in_reflectance": {"wavelength_nm": 560, "reflectance_percent": 59}, "interband_ε2": {"0.5 eV": 63, "0.75 eV": 81, "1 eV": 74, "1.25 eV": 62, "1.5 eV": 43, "2 eV": 28, "3 eV": 17, "5 eV": 7.7}, "plasmonic_quality_−ε1/ε2_at_633_nm": 0.25, "colour_CIELAB": {"L*": 82, "a*": 2, "b*": -2, "C*": 3}, "sunlight_absorbed_by_an_opaque_piece_percent": 34, "daylight_through_a_10_nm_film_percent": 15, "absorption_of_a_small_sphere_in_water_um2_per_um3": {"400 to 700 nm": 11, "700 to 1350 nm": 2.9}, "mean_interband_ε2_from_800_to_2500_nm": 67}, "structure": {"cell": {"a": 6.629}, "sites": [["Nb", "4a", 0, 0, 0], ["Ni", "16e", 0.6247, 0.6247, 0.6247], ["Pd", "4c", 0.25, 0.25, 0.25]], "relaxed_in": "r²SCAN", "starting_structure": "a calculated one from the Alexandria database"}, "ground_state": {"method": "r²SCAN", "program": "dft", "energy_above_hull_meV_per_atom": 0, "magnetic_order": "ferromagnetic", "kind_of_order_is_decided_in_this_method": false}, "notes_on_the_results": {"notes": ["The mean ε₁ first rises through zero at 0.35 eV, but with an ε₂ of 73 that is too damped to count as a plasmon. The lowest zero that is sharp, or has little loss, is the plasmon at 9.39 eV.", "Up to 8 eV, the mean ε₂ of the transitions between bands has a local peak of 82 at 0.8 eV. It is already over 1 at 0.3 eV, the lowest energy that is looked at, so no onset is given. A clear window, in which it stays under 1 just above the plasmon, is looked for only where the plasmon lies under 5 eV.", "The absorption of a small sphere of it in water has no strong, clear peak between 0.5 and 5 eV, but rises to 65 μm² per μm³ by 5 eV. The sphere's plasmon needs ε₁ near −3.5 and a small ε₂.", "The remaining notes are on the crystal's structure and ground state.", "The magnetic order is undecided, since the lowest states are too close to rank with confidence. DFT often gives a metal weak moments that the real one lacks, so this one's may not be real."]}, "run_times": {"this_property": ["r²SCAN single point with independent-particle optics (6 atoms, 11×11×11 k-mesh, 107 bands, k·p interpolation between the k-points, spin-polarised): 97 s on 4 vCPUs (AMD EPYC)."]}}